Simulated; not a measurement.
{"formula": "AgInW2O8", "space_group": "P2/c", "property": "point defect", "of": {"defect": "Tm on Ag's site"}, "method": {"name": "r²SCAN supercell at one k-point, searched from several starting structures in PBEsol, relaxed in VASP, given its energies by single points in our DFT code, corrected for its size, and set against HSE06's band edges, with the 4f electrons of Tm held in the core, as many as Tm³⁺ has", "program": "VASP 6.6.1 for the supercells' structures, with our DFT code for their energies, our DFT code for the band edges and the permittivity, and pydefect 0.10.1 for the correction", "known_error": "This sort of defect wasn't checked systematically, but donors' levels deeper than 0.1 eV were 0.4 eV from measured ones on average, and anion vacancies' 0.6 eV; any level at which the 4f shell of Tm gains or loses an electron is missing, and so is any charge that needs one; formation energies were 0.5 eV off for Schottky and Frenkel pairs, nearly all in halides, and a like calculation of neutral oxygen vacancies was 0.8 eV off. All those tests but the oxygen vacancies' had VASP's energies for the supercells, and not our DFT code's. The cells weren't relaxed again in our DFT code, which would usually change the energies only slightly. A capture's relaxation and emission peak are more sensitive to that."}, "notes": ["Charges from +2 to 0 were calculated, in a supercell of 96 atoms whose images lie 11.6 Å apart. There, at one mean-value k-point, away from Γ, VASP relaxed ten defect structures with PBEsol, and then, with r²SCAN, the best at each charge that the defect held. A relaxation stops, often at its first step in the second functional, once it is predicted to gain under 4 meV more in the first or 8 meV in the second, and that gain is counted. One that runs out of steps may have up to 50 meV left. The size correction (after Kumagai and Oba) uses a static permittivity of 11.0 to 17.4 by axis.", "The 4f electrons of Tm are held in the core, so any band edge, level or trapping that they would bring is left out.", "Only the nearest neighbours are listed, so longer bonds may be left out. In such a compound of W, HSE06's gap may be too wide as well as too narrow, and the levels' depths err with it. The edges' error also passes into the formation energies of charged states, and of those with a shallow or localised carrier.", "The remaining notes are on the crystal's structure and ground state.", "r²SCAN puts Cu's and Ag's filled d levels too high, so such a compound's gap is typically 0.8 to 1.5 eV too narrow, and can close."], "caution": "Some of these results are doubtful; see the notes after them.", "values": {"host_band_gap_eV": 3.52, "stable_charges": [2, 1, 0], "further_charges_may_be_stable": true, "transition_levels": [{"charges": "+2/+1", "above_valence_band_eV": 2.52, "below_conduction_band_eV": 1.0, "kind": "electron localised at the defect"}, {"charges": "+1/0", "above_valence_band_eV": null, "below_conduction_band_eV": null}], "formation_energy_with_fermi_level_at_valence_band_top_eV": {"+2": -2.84, "+1": -0.32, "0": null}, "formation_energy_with_fermi_level_in_mid_gap_eV": 0.68, "growth_for_these_energies": {"favours_the_defect": "most", "chemical_potentials_from_elements_at_0_K_eV": {"Tm": -8.87, "Ag": 0.0}, "in_equilibrium_with": ["elemental Ag", "solid WO₃ from the Materials Project", "solid In₂WO₆ (structure by analogy)", "solid TmAgW₂O₈ from the Materials Project"]}, "unpaired_electrons_outside_4f_shells": {"+2": 0, "+1": 1}, "capture_of_a_carrier": {"charge_before": 1, "captures": "hole", "zero_phonon_line_eV": 2.52, "relaxation_energy_eV": 0.71, "mean_phonon_energy_meV": 72, "huang_rhys_factor": 9.8, "classical_barrier_to_nonradiative_capture_eV": 1.17, "emission_peak_if_radiative_eV": 1.82, "emission_width_at_300_K_eV": 0.56}}, "structure": {"cell": {"a": 10.271, "b": 5.84, "c": 5.039, "beta": 90.84}, "sites": [["Ag", "2e", 0, 0.186, 0.25], ["In", "2f", 0.5, 0.1858, 0.25], ["W", "4g", 0.2597, 0.3223, 0.7549], ["O", "4g", 0.1476, 0.1319, 0.6197], ["O", "4g", 0.1714, 0.4051, 0.0622], ["O", "4g", 0.369, 0.3961, 0.4514], ["O", "4g", 0.3847, 0.1234, 0.8963]], "relaxed_in": "r²SCAN", "starting_structure": "a calculated one from the Materials Project"}, "ground_state": {"method": "r²SCAN", "program": "our DFT code", "energy_above_hull_meV_per_atom": 0, "magnetic_order": "none"}, "notes_on_the_results": {"notes": ["Aligned by the mean electrostatic potential, HSE06's valence-band top lies 0.81 eV below r²SCAN's, and its conduction-band bottom 0.39 eV above r²SCAN's, whose gap is 2.32 eV with the supercell's settings. These values leave out spin–orbit coupling, which narrows the ground state's gap by 0.08 eV. Unless it is said below, a deep level stays put while those edges move, so its depth changes by that edge's shift.", "The formation energies and levels are from single points in our DFT code with r²SCAN, at the same k-point, on the structures that VASP relaxed: the perfect cell's and the defect's at a charge of +2, and also as the trapped electron distorts it. The elements' energies are our DFT code's too, as the chemical potentials are. The structures, the spins, the orbitals that decide which states count, the band masses and the relaxation that follows a capture are VASP's. So are r²SCAN's own gap and band edges above, and the energy by which the perfect crystal traps a carrier, which therefore compares only roughly with the energies here. Our DFT code holds the 4f electrons of Tm in the core too, with an f projector that was set by agreement with VASP.", "At the level (+2/+1) the electron is localised on a single W (one with 6 O neighbours). Its energy is taken from the orbital that it fills, in the distorted cell with that orbital empty, since r²SCAN would spread it out, and moves with the conduction-band bottom from r²SCAN to HSE06. The level (+1/0) isn't given: a further electron may well be held like the one before it, but this method can't show how deeply. It isn't known whether the defect can turn negative.", "At a charge of +2, it has 6 O at 2.25 to 2.29 Å, where Ag had 6 O at 2.38 to 2.49 Å. At a charge of +1 the defect has the localised electron. 66% of its orbital is on one W. The W's 6 bonds to O, of 1.74 to 2.18 Å, lengthen by between 0.00 and 0.12 Å.", "At a charge of +1 the defect can capture a hole from the valence-band top, which frees 2.52 eV. The atoms then move, by 2.3 amu^½ Å in mass-weighted distance, and give 0.71 eV to phonons, so the emission peaks at 1.82 eV. Of that relaxation, 0.24 eV is the correction for the cell's size, mostly for the ions' polarisation beyond it. The motion and its forces are only those within the cell. By the forces that set off that motion, the phonons' mean energy is 72 meV, and so the Huang–Rhys factor is 9.8. That makes the band 0.53 eV wide at half its height in the cold, and 0.56 eV at 300 K. The two states' parabolas cross 1.2 eV up, which is the classical barrier to capture without light. Any error in HSE06's gap passes into these energies. Stiff modes rule the phonons' mean energy, so the Huang–Rhys factor is a lower bound. This isn't the light of a transition within Tm's own d or f shells, which wasn't calculated. The hole is taken from its band's edge, though by this method it first traps itself in this crystal, by 0.45 eV, which would lower the zero-phonon line by as much. In our tests in GaN, this method's emission peaks were 0.15 to 0.9 eV too low.", "By this method an electron also traps itself in the perfect crystal, by 0.41 eV, so no more than the rest of its depth binds it to the defect.", "These numbers aren't settled, and are only for information. With the Fermi level at the valence-band top, the formation energy came out at 3.02 eV or less at a charge of 0. A bound isn't a run's energy, but that of the next charge with a weakly bound carrier added.", "O₂ is taken as no richer than at 1000 K and 1 bar, and all else is at 0 K. With the Fermi level less than 1.42 eV above the valence-band top its energy is below zero, so it would form until it had pushed the Fermi level back.", "Another form of this crystal is 3 meV per atom lower, so this one may be unstable to a distortion that this supercell can't hold."]}, "run_times": {"this_property": ["Our DFT code, r²SCAN single point (24 atoms, 36 k-points): 15 s on 4 vCPUs (AMD EPYC).", "Our DFT code, HSE06 single point with band energies (24 atoms, 36 k-points, bands at 6 k-points): 3.8 min on 16 vCPUs (AMD EPYC).", "Our DFT code, r²SCAN single point with band energies (24 atoms, 64 k-points, bands at 4 k-points): 21 s on 4 vCPUs (AMD EPYC).", "Our DFT code, r²SCAN DFPT Γ-point phonons, permittivity and Born charges with their ground state (24 atoms, 48 k-points, further k-points of its own for the field's response): 87 s on 16 vCPUs (AMD EPYC).", "pydefect, finite-size charge corrections, 14 runs: 2 to 5 s each on 4 vCPUs, summing to 43 s.", "Our DFT code, r²SCAN single point, 2 runs (96 atoms, 1 k-point, charged cell): 46 to 53 s each on 16 vCPUs (Intel Xeon).", "Our DFT code, r²SCAN single point (96 atoms, 1 k-point): 63 s on 4 vCPUs (Intel Xeon).", "Our DFT code, r²SCAN single point with band energies (24 atoms, 64 k-points, bands at 14 k-points): 38 s on 4 vCPUs (Intel Xeon).", "Its runs, timed or not, include those on the perfect crystal, and any on an element, but not those behind its hull of competing phases."]}}